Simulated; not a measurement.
{"formula": "TlMo3Te3", "space_group": "P6_3/m", "property": "orbital make-up of the electronic states", "method": {"name": "r²SCAN+rVV10, with Löwdin's projections of the states", "program": "our DFT code", "known_error": "In our tests on 61 crystals, our DFT code and VASP agreed within 0.05 eV on a centre and 1 point on a share nine times in ten, but another choice of orbitals often changes a share by 10 to 60% of itself, and typically moves a centre by 0.1 eV, or by 0.3 for an early metal's d and 0.7 for a metal's p."}, "notes": ["Our DFT code projects the states on free atoms' orbitals, made orthogonal by Löwdin's method, and our own script averages over energy, so counts and shares are approximate.", "A shell's centre is the mean energy of the middle 80% of its filled states, over all its element's atoms, and its marks are the means around their 10% and 90% points. Its count includes its share of the bonds, so a formally empty shell has one too.", "Energies are from the Fermi level, and states are counted down to −17 eV. A shell may have gaps between its marks, so its centre is a mean and needn't be a level. Weight in a distant band can pull a mark far out, and the centre too.", "Densities of states are of both spins, and are converged to about 5%, except beside narrow peaks and in dips. Those at the Fermi level are averaged over about 0.1 eV, so beside a steep edge they take in its tail.", "The rest of the states lies in shells that aren't named, such as most elements' outer s, or in no orbital, as between the atoms. Most metals' empty p shells aren't projected on, so their neighbours' counts and shares take in part of that weight.", "These states are calculated without spin–orbit coupling, which would split Te 5p and Tl 6p."], "structure": {"cell": {"a": 9.542, "c": 4.582}, "sites": [["Tl", "2c", "1/3", "2/3", 0.25], ["Mo", "6h", 0.029, 0.1719, 0.25], ["Te", "6h", 0.3686, 0.3062, 0.25]], "relaxed_in": "r²SCAN+rVV10", "starting_structure": "a measured one from the Crystallography Open Database"}, "values": {"filled_shells": {"Tl 6s": {"electrons_per_atom": 1.9, "centre_eV": -5.91, "lower_mark_eV": -7.1, "upper_mark_eV": -2.7}, "Tl 6p": {"electrons_per_atom": 1.1, "centre_eV": null, "lower_mark_eV": null, "upper_mark_eV": -1.6}, "Mo 4d": {"electrons_per_atom": 5.2, "centre_eV": -3.07, "lower_mark_eV": -5.6, "upper_mark_eV": -1.4}, "Te 5s": {"electrons_per_atom": 1.7, "centre_eV": -12.0, "lower_mark_eV": -12.6, "upper_mark_eV": -8.0}, "Te 5p": {"electrons_per_atom": 4.3, "centre_eV": -3.48, "lower_mark_eV": -5.8, "upper_mark_eV": -1.5}}, "states_at_the_fermi_level_per_eV_per_atom": 0.061, "mean_states_per_eV_per_atom_in_ranges_from_the_fermi_level": {"−1.5 to 0 eV": 0.33, "−0.3 to 0 eV": 0.046, "0 to 0.3 eV": 0.28, "0 to 1.5 eV": 0.76}, "shares_at_the_fermi_level_percent": {"Mo 4d": 77, "Te 5p": 12, "Tl 6p": 8, "Te 5s": 1, "the rest": 2}, "states_at_the_fermi_level_per_eV_per_atom_of_its_element": {"Tl 6s": 0.001, "Tl 6p": 0.033, "Mo 4d": 0.11, "Te 5s": 0.002, "Te 5p": 0.017}}, "ground_state": {"method": "r²SCAN+rVV10", "program": "our DFT code", "energy_above_hull_meV_per_atom": 0, "magnetic_order": "none"}, "notes_on_the_results": {"notes": ["Part of Tl 6p lies far down, among the s bands, which pull its lower mark down to −12.3 eV, and can pull its centre too, which comes out at −5.13 eV, so neither is given as a value.", "Within 1.5 eV of the Fermi level the density of states, per eV and atom and averaged over about 0.1 eV, is highest (1.50) at the lower end of that range. Within 1.5 eV of the Fermi level it is lowest (0.046) at −0.20 eV.", "The remaining notes are on the crystal's structure and ground state.", "An estimate puts this formula's other structure higher. It rests on a stored DFT result in our DFT code's r²SCAN, shifted by a fit to the scale of our DFT code's r²SCAN+rVV10. Only the shift depends on a structure that a learned potential relaxed."]}, "run_times": {"this_property": ["Our DFT code, r²SCAN+rVV10 single point with density of states (14 atoms, 112 k-points, 896-point k-mesh for the density of states): 32 s on 16 vCPUs (AMD EPYC)."]}}